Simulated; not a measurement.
{"formula": "C7H4IN", "space_group": "P2_1/c", "property": "orbital make-up of the electronic states", "method": {"name": "r²SCAN+rVV10, with Löwdin's projections of the states", "program": "our DFT code", "known_error": "In our tests on 61 crystals, our DFT code and VASP agreed within 0.05 eV on a centre and 1 point on a share nine times in ten, but another choice of orbitals often changes a share by 10 to 60% of itself, and typically moves a centre by 0.1 eV, or by 0.3 for an early metal's d and 0.7 for a metal's p."}, "notes": ["Our DFT code projects the states on free atoms' orbitals, made orthogonal by Löwdin's method, and our own script averages over energy, so counts and shares are approximate.", "A shell's centre is the mean energy of the middle 80% of its filled states, over all its element's atoms, and its marks are the means around their 10% and 90% points. Its count includes its share of the bonds, so a formally empty shell has one too.", "What a shell has below the lowest energy that is counted, as in the 2s bands of N, O and F, is left out, so its count can be short.", "Energies are from the valence-band top, and states are counted down to −12 eV. A shell may have gaps between its marks, so its centre is a mean and needn't be a level. Weight in a distant band can pull a mark far out, and the centre too.", "The shares of the highest filled and the lowest empty state are means over any states that are degenerate with them. Those within 0.3 eV can differ, since a flatter band nearby can outweigh that state.", "The rest of the states lies in shells that aren't named, such as most elements' outer s, or in no orbital, as between the atoms.", "These states are calculated without spin–orbit coupling, which would split I 5p.", "The remaining notes are on the crystal's structure and ground state.", "In a crystal of molecules, the gap in r²SCAN+rVV10 was typically 35 to 45% narrower than by G₀W₀ in our tests."], "structure": {"cell": {"a": 7.704, "b": 4.121, "c": 22.537, "beta": 107.22}, "sites": [["C", "4e", 0.0033, 0.0662, 0.4216], ["C", "4e", 0.0338, 0.7266, 0.8327], ["C", "4e", 0.0723, 0.1204, 0.6308], ["C", "4e", 0.1883, 0.1447, 0.4378], ["C", "4e", 0.217, 0.6447, 0.8493], ["C", "4e", 0.266, 0.1671, 0.9921], ["C", "4e", 0.2976, 0.0399, 0.4017], ["H", "4e", 0.0265, 0.1259, 0.2081], ["H", "4e", 0.08, 0.655, 0.0508], ["H", "4e", 0.2148, 0.1851, 0.6433], ["H", "4e", 0.4399, 0.1053, 0.4148], ["N", "4e", 0.326, 0.015, 0.0367], ["I", "4e", 0.3751, 0.6852, 0.2942]], "relaxed_in": "r²SCAN+rVV10", "starting_structure": "a measured one from the Crystallography Open Database"}, "values": {"filled_shells": {"C 2p": {"electrons_per_atom": 2.8, "centre_eV": -4.74, "lower_mark_eV": -9.5, "upper_mark_eV": -1.2}, "H 1s": {"electrons_per_atom": 0.7, "centre_eV": -5.8, "lower_mark_eV": -9.8, "upper_mark_eV": -3.2}, "N 2p": {"electrons_per_atom": 3.5, "centre_eV": -3.2, "lower_mark_eV": -4.3, "upper_mark_eV": -1.7}, "I 5p": {"electrons_per_atom": 4.9, "centre_eV": -1.49, "lower_mark_eV": -4.3, "upper_mark_eV": -0.3}}, "shares_within_0.3_eV_of_the_valence_band_top_percent": {"I 5p": 68, "C 2p": 30, "N 2p": 1, "the rest": 1}, "shares_within_0.3_eV_of_the_conduction_band_bottom_percent": {"C 2p": 77, "N 2p": 15, "I 5p": 2, "H 1s": 1, "the rest": 6}, "shares_of_the_highest_filled_state_percent": {"I 5p": 76, "C 2p": 22, "N 2p": 1, "the rest": 1}, "shares_of_the_lowest_empty_state_percent": {"C 2p": 77, "N 2p": 17, "the rest": 5}}, "ground_state": {"method": "r²SCAN+rVV10", "program": "our DFT code", "energy_above_hull_meV_per_atom": 377, "magnetic_order": "none"}, "run_times": {"this_property": ["Our DFT code, r²SCAN+rVV10 single point with density of states (52 atoms, 72 k-points, 336-point k-mesh for the density of states): 90 s on 16 vCPUs (AMD EPYC)."]}}